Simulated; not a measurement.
{"formula": "Mn6FeCo5", "space_group": "Immm", "property": "electric field gradients and quadrupole couplings", "method": {"name": "r²SCAN", "program": "dft", "known_error": "In our tests on 74 crystals, none a known magnet or with a U, 83 quadrupole couplings lay typically 10% from the measured ones, but small ones can be far off, and in four salts with nearly degenerate d orbitals Fe's Mössbauer splittings were mostly 1.6 to 3 times too large."}, "notes": ["The gradients are for atoms at rest. Vzz is the tensor's principal value of largest size. A coupling is the size of eQVzz/h, for the isotope's tabulated quadrupole moment Q (Stone, IAEA, INDC(NDS)-0833, 2021). A site's number counts its element's sites in the structure's order.", "The gradients are those of the magnetic state, whose order, uneven filling of the orbitals or slight distortion can give a site a gradient or an asymmetry that the structure's symmetry forbids. Where it makes a site's atoms differ, the largest is given. An NQR line leaves out the hyperfine field of that order, which would split it.", "The remaining notes are on the crystal's structure and ground state.", "r²SCAN puts the magnetic metals Cr, Fe and Co too low in energy beside many of their compounds, so one that has been made can seem unstable, most of all where that element is among its competing phases.", "r²SCAN can give a metal moments that are too large, or that the real one lacks, and can choose the wrong order.", "r²SCAN's large moments on Mn made several metals' volumes over 5% too large in our tests."], "caution": "Some of these results are doubtful; see the notes after them.", "values": {"sites": {"Mn1": {"Vzz_1e21_V_per_m2": 1.88, "asymmetry": 0.64, "isotope": "55Mn", "quadrupole_coupling_size_MHz": 15.0, "highest_NQR_line_MHz": 4.22}, "Mn2": {"Vzz_1e21_V_per_m2": 1.51, "asymmetry": 0.2, "isotope": "55Mn", "quadrupole_coupling_size_MHz": 12.1, "highest_NQR_line_MHz": 3.59}, "Fe": {"Vzz_1e21_V_per_m2": 1.07, "asymmetry": 0.12}, "Co1": {"Vzz_1e21_V_per_m2": 4.54, "asymmetry": 0.14, "Vzz_axis": "along b", "isotope": "59Co", "quadrupole_coupling_size_MHz": 46.1, "highest_NQR_line_MHz": 9.86}, "Co2": {"Vzz_1e21_V_per_m2": -2.37, "asymmetry": 0.04, "Vzz_axis": "along b", "isotope": "59Co", "quadrupole_coupling_size_MHz": 24.1, "highest_NQR_line_MHz": 5.16}, "Co3": {"Vzz_1e21_V_per_m2": -0.44, "asymmetry": 0.9, "Vzz_axis": "along b", "isotope": "59Co", "quadrupole_coupling_size_MHz": 4.42, "highest_NQR_line_MHz": 0.864}}}, "structure": {"cell": {"a": 4.058, "b": 5.761, "c": 12.16}, "sites": [["Mn", "4g", 0, 0.2597, 0], ["Mn", "8l", 0, 0.2452, 0.33], ["Fe", "2b", 0, 0.5, 0.5], ["Co", "2c", 0.5, 0.5, 0], ["Co", "4i", 0, 0, 0.1642], ["Co", "4j", 0.5, 0, 0.3329]], "relaxed_in": "r²SCAN", "starting_structure": "a calculated one from the Alexandria database"}, "ground_state": {"method": "r²SCAN", "program": "dft", "energy_above_hull_meV_per_atom": 132, "magnetic_order": "ferrimagnetic"}, "notes_on_the_results": {"notes": ["By Löwdin's projections, Co1's d orbitals hold 7.87 electrons, and dxy + dx²−y² − (dxz + dyz)/2 − dz² is +0.05, with z along the axis of Vzz; Co2's d orbitals hold 7.87 electrons, and dxy + dx²−y² − (dxz + dyz)/2 − dz² is −0.02, with z along the axis of Vzz; Co3's d orbitals hold 7.86 electrons, and dxy + dx²−y² − (dxz + dyz)/2 − dz² is −0.01, with z along the axis of Vzz. These counts move charge from anions to cations, so they compare only between sites with like neighbours, and to about 0.03 electron. A positive imbalance makes Vzz more positive, but uneven p orbitals, which aren't counted, often outweigh it.", "At Mn1, Mn2 and Fe, a coarser mesh of k-points may change the gradient by up to a quarter, or by 0.04 × 10²¹ V/m² where it is small.", "Where the asymmetry is near 1, Vzz's sign and axis say little."]}, "run_times": {"this_property": ["r²SCAN single point with electric field gradients, 2 runs (12 atoms, spin-polarised): 45 s (576 k-points) and 88 s (1,296 k-points) on 16 vCPUs (AMD EPYC).", "r²SCAN single point (12 atoms, 576 k-points, spin-polarised): 52 s on 16 vCPUs (AMD EPYC).", "Together these used 49 vCPU-minutes."]}}